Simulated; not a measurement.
{"formula": "FeInTeO6", "space_group": "P4_2nm", "property": "relaxed structure and formation energy", "method": {"name": "r²SCAN+U (U = 2.5 eV on Fe)", "program": "dft", "known_error": "On oxides and halides with a U in our tests, it missed measured formation enthalpies by 0.03 eV per atom and volumes by 1% on average. Its competing phases and elements may have used any of our builds. Put on one zero, their energies agreed within 0.13 meV per atom in nine of ten, but about one magnetic run in fifty ended in another state."}, "notes": ["A learned potential took the relaxation's first steps, and DFT finished it. No distortion of lower symmetry was looked for, except any that an order of spins or orbitals brings, so the crystal may be unstable against one.", "The values with spin–orbit coupling rest on a further run, with no atom moved and the spins started along c. All the others leave it out.", "The hull is built from a list of measured and predicted phases of these elements, in the same method. Most of those were relaxed by a learned potential and then loosely by DFT, which in a few left the potential's cell as it was.", "The energies of the metals with a U, and of O₂, F₂ and Cl₂, each have a shift that is fitted to measured formation enthalpies.", "A label such as O1 counts that element's sites, in the structure's order.", "Our list of phases has no other structure of this formula, so none was compared.", "Its gap is called direct or indirect in the zone of the magnetic cell, which is twice as large as the crystal's primitive cell and folds its bands.", "In our tests on oxides, the gap in r²SCAN with a U missed measured ones by 0.5 eV on average, and was about as often too wide as too narrow.", "r²SCAN+U can choose the wrong magnetic order, or give one to a crystal that really has none."], "structure": {"cell": {"a": 4.716, "c": 9.378}, "sites": [["Fe", "2a", 0, 0, 0], ["In", "2a", 0, 0, 0.3302], ["Te", "2a", 0, 0, 0.6645], ["O", "4c", 0.182, 0.182, 0.8249], ["O", "4c", 0.1966, 0.1966, 0.5135], ["O", "4c", 0.2101, 0.2101, 0.1571]], "relaxed_in": "r²SCAN+U (U = 2.5 eV on Fe)", "before_relaxation": {"source": "a calculated one from the Alexandria database", "space_group": "P4_2nm", "cell": {"a": 4.802, "c": 9.346}, "sites": [["Fe", "2a", 0, 0, 0], ["In", "2a", 0, 0, 0.3351], ["Te", "2a", 0, 0, 0.668], ["O", "4c", 0.1784, 0.1784, 0.8358], ["O", "4c", 0.1949, 0.1949, 0.5186], ["O", "4c", 0.206, 0.206, 0.1622]]}}, "values": {"formation_energy_eV_per_atom": -1.569, "energy_above_hull_meV_per_atom": 25, "band_gap_eV": 2.28, "gap_is_direct": true, "least_direct_gap_eV": 2.28, "density_g_per_cm3": 6.28, "volume_Å3_per_atom": 11.59, "magnetic_order": "antiferromagnetic", "kind_of_order_is_decided_in_this_method": true, "net_moment_μB_per_formula_unit": 0.0, "formation_energy_with_spin_orbit_eV_per_atom": -1.56, "band_gap_with_spin_orbit_eV": 2.28, "dimensions_of_bonding": 3, "is_polar": true, "nearest_neighbours_Å": {"Te–O": 1.93, "Fe–O": 2.03, "In–O": 2.12}, "neighbours": {"Fe": "6 O (4 at 2.03 and 2 at 2.04 Å) [FeO₆ octahedron, angles 73 to 100°]", "In": "6 O (2 at 2.12, 2 at 2.14 and 2 at 2.16 Å) [InO₆ octahedron, angles 75 to 102°]", "Te": "6 O (4 at 1.93 and 2 at 1.94 Å) [TeO₆ octahedron, angles 78 to 98°]", "O1": "1 Te at 1.93 Å, 1 Fe at 2.04 Å and 1 In at 2.12 Å", "O2": "1 Te at 1.93 Å, 1 Fe at 2.03 Å and 1 In at 2.16 Å", "O3": "1 Te at 1.94 Å, 1 Fe at 2.03 Å and 1 In at 2.14 Å"}, "shortest_distances_of_other_pairs_Å": {"Fe–In": 3.1}, "lowest_mixture_of_other_formulas": [{"formula": "Fe2TeO6", "space_group": "P4_2/mnm", "share_of_atoms": 0.5, "formation_energy_eV_per_atom": -1.507, "structure_is_from": "the Materials Project"}, {"formula": "In2TeO6", "space_group": "P321", "share_of_atoms": 0.5, "formation_energy_eV_per_atom": -1.68, "structure_is_from": "the Materials Project"}], "energy_above_that_mixture_meV_per_atom": 25}, "notes_on_the_results": {"notes": ["Through its 6 O, Fe shares edges with 1 In and 1 Te, and corners with 4 In and 4 Te. Through its 6 O, In shares edges with 1 Fe and 1 Te, and corners with 4 Fe and 4 Te. Through its 6 O, Te shares edges with 1 Fe and 1 In, and corners with 4 Fe and 4 In.", "The formation energy is relative to Fe's fitted energy, tetragonal In, trigonal Te and O₂'s fitted energy.", "Occupations of the d shells' natural orbitals, out of 1 for each spin, with U = 2.5 eV on Fe: Fe, majority 1.00 × 3, 0.99 × 2 and minority 0.25, 0.23, 0.10 × 2, 0.05."]}, "run_times": {"relaxation_and_ground_state": ["The learned potential PET-OMat, first guess at the structure, which DFT may not use (18 atoms): 9 s on 4 vCPUs (AMD EPYC).", "r²SCAN+U single point, 9 runs: from 7 s (18 atoms, 75 k-points, light settings) to 26 s (18 atoms, 192 k-points, spin-polarised) on 4 vCPUs (AMD EPYC), summing to 2.3 min.", "r²SCAN+U single point, 5 runs (spin-polarised): from 12 s (36 atoms, 32 k-points, light settings) to 34 s (36 atoms, 96 k-points) on 16 vCPUs (AMD EPYC), summing to 90 s.", "r²SCAN+U relaxation, 2 runs (18 atoms, spin-polarised): 15 s (75 k-points, 6 steps) and 23 s (100 k-points, 7 steps) on 16 vCPUs (AMD EPYC).", "r²SCAN+U search for the lowest filling of the orbitals (18 atoms, 18 k-points, spin-polarised, light settings): 27 s on 4 vCPUs (AMD EPYC).", "r²SCAN+U single point with band energies, 3 runs (36 atoms, spin-polarised): from 21 s (24 k-points, bands at 14 k-points) to 93 s (96 k-points, bands at 74 k-points) on 16 vCPUs (AMD EPYC), summing to 2.7 min.", "r²SCAN+U+SOC single point with band energies (36 atoms, 24 k-points, bands at 14 k-points): 60 s on 16 vCPUs (AMD EPYC).", "Together these used 1.7 vCPU-hours."]}}